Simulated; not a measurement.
{"material": "amorphous SiO₂/largely crystalline HfO₂ with an oxide layer of Ga", "family": "dipole layers between amorphous silica and largely crystalline hafnia", "design": {"dopant": "Ga", "codopant": null, "share": 50}, "added_cations_1e14_per_cm2": {"Ga": 7.26}, "method": "Learned potentials made this structure. NEP89 quenched the two films, and PET-MAD relaxed them, and then, with every mass set to 25 u, melted the middle of the stack at 5000 K, held it at 3200 K for 4.5 ps, cooled it to 1400 K in 9 ps and then to 100 K, and relaxed it. r²SCAN at 500 eV (PAW, Γ point, dipole correction) then relaxed it for up to 12 steps, towards 0.12 eV/Å. Atoms tagged 0 stayed where the potentials put them, and those tagged 2 moved as one body. The undoped stacks' and crystalline oxides' values were calculated beforehand in the DFT code, with the same PAW files. A threshold shift is the vacuum step of a blank, which is the same stack with a layer of HfO₂, less this stack's.", "check_against_measurements": "This method missed its check: for six elements, differences between mean shifts were 0.32 V off, where 0.25 was allowed and predicting no change gives 0.44. That supports a large change's direction, and not its size. The other quantities are unchecked. No measured shift was compared for Ga.", "limits": "There is no silicon channel, gate metal or fixed charge, and the layer was put at the interface by hand. The potentials have no explicit long-range electrostatics. PET-MAD's energies favour large dipoles more than r²SCAN's do, so it probably exaggerates differences between layers. The slab's free faces can set its gap. The melt's height is fixed by an assumed volume for each oxide, which the added thickness mostly repeats.", "note": "This is one small glass. Its step scatters from glass to glass by 0.6 to 1.2 V, depending on the layer, so only the mean of many is a prediction. A state's shares are as the DFT code divides it among the atoms, and another division would give other shares.", "zero_of_the_shifts": "The blank only adds HfO₂ to HfO₂, which should shift nothing, yet its vacuum step lies 0.26 ± 0.05 V from that of the stack with no layer, for an unknown cause. So the zero of these shifts is unsure by about that much, and those from the blank were mostly more negative than the measured ones.", "threshold_shift_of_all_cells_V": {"mean": 0.137, "standard_error": 0.067, "cells": 128, "mean_from_the_stack_with_no_layer": 0.402}, "r2SCAN": {"vacuum_step_hafnia_less_silica_eV": -0.97, "slab_gap_eV": 3.89, "highest_filled_state_shares": {"Si": 0.0, "O": 0.95, "Hf": 0.04, "Ga": 0.0}, "lowest_empty_state_shares": {"Si": 0.04, "O": 0.54, "Hf": 0.2, "Ga": 0.22}, "threshold_shift_V": -0.423, "largest_force_left_eV_per_angstrom": 0.08, "dopants": {"Ga": {"effective_coordination_number": 4.28, "oxygen_bond_angstrom": 1.883, "share_of_its_oxygens_on_Si": 0.39, "share_of_its_oxygens_on_Hf": 0.71}}, "Si_O_Si_bridges": 41, "oxygens_on_one_Si": 15, "O_O_bonds": 0}, "structure_from_the_learned_potentials": {"cell_angstrom": [10.5, 10.5, 28.0], "elements": "Si O O O O O O O O O Si Si O Si O O O O O Si O O Si Si Si O O Si O O O O O Si Si Si Si O O O Si O Si O O Si O Si O O O O O O O Si Si O O Si O Si Si O O Si O O O O O Si Hf Hf O Hf Hf O O O Hf O Hf O O O O O O O O O O O Hf Hf O O O O O O O O O O O Hf O O O Hf O Hf Hf O Hf O O Hf O Hf Hf O O Hf O O Hf O O Hf Hf O Hf O O O Hf O Hf O O Hf O O O Ga O Ga O O Ga O O Ga Ga O Ga Ga O Ga O O", "tags": "01001000000011111010000110011010001111010101011010101011001001100001111011121212221222222221112211222112122112121211121212221112211121211112122111111111111111111111", "positions_angstrom": [[1.001, 0.464, 6.068], [0.537, 9.194, 9.738], [0.733, 9.462, 5.441], [10.414, 1.648, 5.726], [2.524, 7.651, 10.137], [9.079, 9.995, 8.405], [3.467, 5.588, 7.28], [7.79, 6.24, 5.08], [2.524, 7.428, 5.454], [0.857, 7.606, 7.392], [3.625, 1.691, 6.531], [9.263, 5.832, 5.662], [2.312, 2.728, 14.337], [3.701, 8.578, 10.753], [8.268, 1.813, 14.423], [8.218, 2.627, 10.263], [6.269, 5.442, 11.735], [1.061, 4.887, 7.629], [0.676, 3.28, 11.416], [0.24, 6.236, 8.022], [2.949, 3.075, 7.018], [9.174, 3.035, 7.759], [0.988, 7.881, 5.79], [7.258, 4.004, 11.131], [2.006, 4.14, 11.118], [4.939, 6.402, 5.131], [7.831, 2.153, 5.702], [3.33, 1.471, 14.269], [0.164, 6.513, 9.598], [4.55, 7.909, 7.212], [4.603, 1.446, 10.254], [6.599, 3.22, 7.759], [0.977, 0.293, 7.673], [2.572, 4.368, 7.892], [9.219, 0.557, 14.118], [0.026, 10.457, 8.902], [0.927, 7.764, 10.294], [7.817, 9.306, 10.361], [10.41, 6.859, 5.07], [4.667, 7.586, 11.598], [3.802, 6.824, 6.247], [0.083, 1.203, 9.83], [9.294, 2.764, 6.136], [7.467, 4.701, 9.622], [5.089, 1.95, 5.864], [6.049, 6.943, 11.126], [2.529, 4.259, 9.516], [7.906, 3.385, 8.736], [3.386, 3.448, 11.672], [3.947, 0.714, 7.765], [4.391, 1.546, 13.018], [9.305, 6.053, 7.286], [2.435, 0.112, 14.065], [6.349, 5.993, 7.241], [3.997, 1.308, 15.724], [4.583, 2.369, 11.624], [7.565, 9.588, 8.735], [6.233, 4.165, 5.305], [0.158, 7.884, 11.754], [6.339, 5.727, 5.635], [6.504, 0.295, 8.51], [4.904, 0.406, 9.042], [3.058, 9.26, 13.476], [2.498, 0.951, 5.62], [7.126, 8.416, 7.716], [6.422, 2.822, 6.172], [9.533, 4.225, 5.41], [8.411, 4.361, 12.251], [5.96, 7.055, 9.535], [6.071, 3.005, 11.609], [4.499, 9.432, 9.633], [5.906, 7.376, 7.947], [8.943, 8.049, 18.789], [8.928, 2.984, 18.809], [2.018, 7.993, 13.772], [8.892, 6.966, 22.502], [3.85, 5.598, 17.603], [1.888, 8.22, 20.917], [3.695, 9.547, 19.262], [1.892, 0.245, 21.112], [3.641, 9.632, 21.401], [5.391, 8.22, 20.919], [7.155, 5.552, 16.897], [0.144, 5.816, 22.925], [3.641, 3.009, 22.872], [8.891, 5.493, 21.116], [0.141, 8.256, 22.874], [5.389, 2.969, 20.916], [7.137, 3.008, 22.871], [7.14, 8.258, 22.877], [3.642, 0.569, 22.926], [0.14, 9.416, 19.198], [3.592, 7.03, 18.996], [5.653, 1.18, 18.02], [3.641, 4.381, 21.401], [0.141, 9.631, 21.403], [3.621, 4.321, 19.256], [7.264, 7.582, 12.075], [0.142, 3.008, 22.87], [7.14, 0.569, 22.93], [1.892, 2.971, 20.916], [2.071, 6.902, 16.946], [7.168, 9.08, 19.232], [3.642, 5.818, 22.928], [5.406, 4.289, 17.261], [8.89, 8.22, 20.919], [5.393, 0.244, 21.111], [7.673, 5.84, 13.368], [1.062, 5.84, 14.812], [5.39, 5.495, 21.112], [9.507, 0.581, 12.44], [7.141, 9.631, 21.406], [0.225, 3.955, 19.044], [1.893, 6.965, 22.499], [5.298, 2.912, 18.785], [1.966, 9.644, 17.302], [8.848, 8.904, 12.02], [8.89, 0.244, 21.116], [2.173, 4.297, 17.085], [5.392, 1.716, 22.499], [5.633, 6.765, 17.568], [8.891, 1.716, 22.501], [5.39, 6.966, 22.501], [7.139, 5.819, 22.925], [1.371, 1.769, 17.335], [5.32, 8.324, 18.801], [6.953, 7.267, 15.192], [0.142, 0.568, 22.926], [1.892, 1.718, 22.499], [4.955, 9.17, 16.947], [3.426, 1.894, 18.828], [1.882, 8.178, 18.707], [7.14, 4.382, 21.401], [7.425, 4.636, 14.889], [0.142, 4.381, 21.4], [10.342, 3.751, 15.867], [7.115, 3.759, 19.388], [0.223, 6.866, 18.571], [0.393, 5.598, 16.893], [1.894, 5.496, 21.109], [0.119, 0.093, 17.247], [3.637, 8.259, 22.871], [8.89, 2.97, 20.917], [3.847, 0.418, 17.484], [8.56, 9.5, 14.028], [4.222, 6.393, 15.512], [9.27, 1.208, 18.201], [1.488, 2.931, 15.9], [9.161, 6.31, 16.212], [8.732, 7.989, 15.361], [9.24, 8.94, 16.883], [8.124, 3.718, 17.13], [0.7, 6.522, 13.092], [7.976, 6.38, 18.503], [10.349, 0.488, 15.259], [8.614, 3.271, 15.404], [9.869, 2.076, 11.17], [3.064, 9.532, 11.871], [2.543, 6.862, 15.121], [2.0, 3.084, 18.818], [9.312, 7.03, 13.603], [5.247, 8.007, 15.53], [1.703, 5.58, 11.859], [4.469, 8.878, 14.126]]}, "structure_after_r2SCAN": {"cell_angstrom": [10.5, 10.5, 28.0], "elements": "Si O O O O O O O O O Si Si O Si O O O O O Si O O Si Si Si O O Si O O O O O Si Si Si Si O O O Si O Si O O Si O Si O O O O O O O Si Si O O Si O Si Si O O Si O O O O O Si Hf Hf O Hf Hf O O O Hf O Hf O O O O O O O O O O O Hf Hf O O O O O O O O O O O Hf O O O Hf O Hf Hf O Hf O O Hf O Hf Hf O O Hf O O Hf O O Hf Hf O Hf O O O Hf O Hf O O Hf O O O Ga O Ga O O Ga O O Ga Ga O Ga Ga O Ga O O", "tags": "01001000000011111010000110011010001111010101011010101011001001100001111011121212221222222221112211222112122112121211121212221112211121211112122111111111111111111111", "positions_angstrom": [[1.001, 0.464, 6.068], [0.515, 9.248, 9.775], [0.733, 9.462, 5.441], [10.414, 1.648, 5.726], [2.517, 7.66, 10.002], [9.079, 9.995, 8.405], [3.467, 5.588, 7.28], [7.79, 6.24, 5.08], [2.524, 7.428, 5.454], [0.857, 7.606, 7.392], [3.625, 1.691, 6.531], [9.263, 5.832, 5.662], [2.318, 2.659, 14.192], [3.696, 8.544, 10.678], [8.231, 1.741, 14.266], [8.212, 2.608, 10.24], [6.264, 5.41, 11.714], [1.061, 4.887, 7.629], [0.7, 3.267, 11.43], [0.24, 6.236, 8.022], [2.949, 3.075, 7.018], [9.174, 3.035, 7.759], [0.988, 7.881, 5.79], [7.275, 3.969, 11.111], [2.034, 4.115, 11.1], [4.939, 6.402, 5.131], [7.831, 2.153, 5.702], [3.332, 1.407, 14.161], [0.131, 6.543, 9.585], [4.55, 7.909, 7.212], [4.612, 1.449, 10.207], [6.599, 3.22, 7.759], [0.977, 0.293, 7.673], [2.572, 4.368, 7.892], [9.204, 0.497, 14.007], [0.015, 10.488, 8.897], [0.932, 7.792, 10.246], [7.801, 9.284, 10.341], [10.41, 6.859, 5.07], [4.614, 7.519, 11.54], [3.802, 6.824, 6.247], [0.078, 1.287, 9.751], [9.294, 2.764, 6.136], [7.486, 4.702, 9.614], [5.089, 1.95, 5.864], [6.025, 6.91, 11.106], [2.542, 4.227, 9.502], [7.906, 3.385, 8.736], [3.422, 3.439, 11.645], [3.947, 0.714, 7.765], [4.408, 1.468, 12.931], [9.305, 6.053, 7.286], [2.428, 0.055, 13.972], [6.349, 5.993, 7.241], [4.003, 1.246, 15.608], [4.602, 2.347, 11.581], [7.565, 9.588, 8.735], [6.233, 4.165, 5.305], [0.198, 7.878, 11.716], [6.339, 5.727, 5.635], [6.504, 0.295, 8.51], [4.914, 0.394, 9.025], [3.055, 9.21, 13.378], [2.498, 0.951, 5.62], [7.126, 8.416, 7.716], [6.422, 2.822, 6.172], [9.533, 4.225, 5.41], [8.43, 4.326, 12.22], [5.959, 7.023, 9.519], [6.086, 2.98, 11.588], [4.537, 9.41, 9.604], [5.906, 7.376, 7.947], [8.987, 7.931, 18.624], [8.97, 2.858, 18.641], [2.032, 7.946, 13.683], [8.937, 6.817, 22.314], [3.873, 5.471, 17.422], [1.934, 8.071, 20.73], [3.754, 9.408, 19.077], [1.937, 0.097, 20.924], [3.686, 9.483, 21.214], [5.436, 8.071, 20.732], [7.174, 5.39, 16.783], [0.189, 5.667, 22.738], [3.686, 2.86, 22.685], [8.936, 5.345, 20.928], [0.186, 8.107, 22.686], [5.435, 2.821, 20.728], [7.182, 2.859, 22.684], [7.186, 8.11, 22.689], [3.688, 0.42, 22.738], [0.188, 9.303, 19.018], [3.624, 6.898, 18.817], [5.719, 1.052, 17.856], [3.687, 4.232, 21.213], [0.186, 9.482, 21.216], [3.65, 4.186, 19.063], [7.235, 7.562, 12.034], [0.187, 2.859, 22.683], [7.185, 0.42, 22.743], [1.937, 2.822, 20.728], [2.109, 6.81, 16.776], [7.207, 8.944, 19.051], [3.687, 5.67, 22.741], [5.422, 4.148, 17.079], [8.936, 8.072, 20.732], [5.438, 0.096, 20.924], [7.659, 5.815, 13.311], [1.066, 5.77, 14.665], [5.435, 5.346, 20.925], [9.538, 0.514, 12.349], [7.186, 9.482, 21.218], [0.255, 3.85, 18.866], [1.938, 6.817, 22.312], [5.334, 2.781, 18.605], [2.013, 9.574, 17.139], [8.856, 8.854, 11.963], [8.935, 0.095, 20.929], [2.18, 4.206, 16.897], [5.437, 1.567, 22.312], [5.661, 6.611, 17.404], [8.936, 1.568, 22.313], [5.436, 6.817, 22.314], [7.185, 5.67, 22.738], [1.305, 1.724, 17.196], [5.371, 8.167, 18.631], [6.97, 7.188, 15.036], [0.187, 0.42, 22.739], [1.938, 1.569, 22.312], [5.015, 9.035, 16.785], [3.452, 1.769, 18.619], [1.935, 8.075, 18.52], [7.185, 4.233, 21.213], [7.389, 4.551, 14.774], [0.187, 4.233, 21.213], [10.336, 3.69, 15.656], [7.148, 3.656, 19.19], [0.265, 6.77, 18.39], [0.407, 5.515, 16.724], [1.939, 5.347, 20.922], [0.147, 0.004, 17.112], [3.682, 8.11, 22.684], [8.936, 2.821, 20.73], [3.928, 0.279, 17.327], [8.534, 9.453, 13.938], [4.261, 6.294, 15.317], [9.284, 1.068, 18.089], [1.458, 2.844, 15.732], [9.169, 6.215, 16.031], [8.744, 7.91, 15.238], [9.28, 8.854, 16.73], [8.153, 3.568, 16.964], [0.694, 6.488, 12.989], [8.033, 6.261, 18.342], [10.34, 0.454, 15.135], [8.611, 3.198, 15.221], [9.886, 2.068, 11.156], [3.028, 9.496, 11.774], [2.575, 6.756, 14.962], [2.026, 2.968, 18.625], [9.308, 7.023, 13.473], [5.265, 7.913, 15.346], [1.743, 5.577, 11.782], [4.488, 8.848, 13.989]]}, "run_times": ["melt and quench of 2 cells with the learned potential PET-MAD, 64 runs (164 atoms): 2,658 to 6,344 s each on 4 vCPUs (AMD EPYC, Intel Xeon).", "r²SCAN relaxation, 128 runs (164 atoms): 89 to 1,094 s each on 16 vCPUs (AMD EPYC, Intel Xeon).", "HSE06 single point, 4 runs (164 atoms): 358 to 728 s each on 16 vCPUs (AMD EPYC, Intel Xeon)."]}